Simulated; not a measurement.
{"formula": "LaPaGe2O8", "space_group": "I-4m2", "property": "spin–orbit splittings at the band edges", "method": {"name": "r²SCAN with spin–orbit coupling", "program": "dft", "known_error": "In our tests on 11 semiconductors with no atom heavier than tellurium, r²SCAN's split-off energies were typically 5% under the measured ones (in Carrier and Wei, arXiv:cond-mat/0403409), while its gaps are usually too narrow, and its spin splittings have had only one test against measurement (Sakano et al., arXiv:1205.3005)."}, "notes": ["The bands, and so the gap, were made self-consistent with spin–orbit coupling, with no atom moved.", "Coordinates of k are in the reciprocal axes of the conventional cell.", "The remaining notes are on the crystal's structure and ground state.", "Few compounds of Pa have been made, so a missing competing phase is likelier than usual.", "Where empty 5f levels set the gap, that in r²SCAN can be far narrower than a hybrid functional's, and we haven't tested it against measurement.", "With spin–orbit coupling a gap in r²SCAN is usually too narrow, so it needn't be nearer the real one than the gap without."], "values": {"r²SCAN_gap_without_the_coupling_eV": 3.25, "r²SCAN_gap_with_the_coupling_eV": 3.02, "valence_top_at": "zone-boundary point k = (1, 0, 0)", "conduction_bottom_at": "near k = (0.33, 0.25, 0.58)", "valence_spin_splitting_meV": 0, "valence_spin_splitting_coefficient_α_eV_Å": "under 0.05", "conduction_spin_splitting_meV": 41}, "structure": {"cell": {"a": 7.208, "c": 6.471}, "sites": [["La", "2a", 0, 0, 0], ["Pa", "2c", 0, 0.5, 0.25], ["Ge", "2b", 0, 0, 0.5], ["Ge", "2d", 0, 0.5, 0.75], ["O", "8i", 0.1925, 0, 0.6685], ["O", "8i", 0.3261, 0, 0.0612]], "relaxed_in": "r²SCAN", "starting_structure": "a calculated one from the Alexandria database"}, "ground_state": {"method": "r²SCAN", "program": "dft", "energy_above_hull_meV_per_atom": 54, "magnetic_order": "none"}, "notes_on_the_results": {"notes": ["Without the coupling, neither edge is a threefold level that lies clear of the other bands, so no split-off energy is given.", "Spins at the valence edge: the band's two branches lie within 1 meV of each other. Near the zone-boundary point k = (1, 0, 0) they have no splitting that is linear in k, or one with a coefficient under 0.05 eV Å. The fit gives about 0.013, which is too small to be resolved here.", "Spins at the conduction edge: the band's two branches lie 41 meV apart. The edge is a valley away from the k-points at which time reversal makes them meet, so it has no linear coefficient. Of such points the band comes nearest to the edge at the zone-boundary point k = (0.5, 0, 0.5), 14 meV higher, near which its branches part by 2αk, with α of 0.12 eV Å roughly along [2 0 −3], 0.09 along [0 1 0], and next to nothing at right angles to both."]}, "run_times": {"this_property": ["r²SCAN+SOC single point with band energies (12 atoms, 4×4×4 k-mesh, with a search for the band edges over many further k-points): 9 s on 16 vCPUs (AMD EPYC)."]}}